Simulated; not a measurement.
{"formula": "Ra3MnO5", "space_group": "I4/mcm", "property": "effective masses", "method": {"name": "r²SCAN+U without spin–orbit coupling or phonons, as the bare bands' conductivity masses, averaged over each edge's carriers at 300 K", "program": "The DFT code and BoltzTraP2 26.3.1", "known_error": "We have no test on magnets or on bands as narrow as its electrons', whose masses depend strongly on the functional and the U, and whose real carriers often hop as small polarons."}, "notes": ["A carrier's mass is the harmonic mean over directions.", "The distance to the next band is the least at one k-point, among the states within 0.1 eV of the edge.", "Spin–orbit coupling on its heavy atoms can change the masses markedly.", "The moments are held in their order, which a real crystal may have lost at 300 K. Another order, even of nearly the same energy, can halve or double a heavy mass.", "Values are capped at 50 mₑ. A heavier mass is only rough, and the interpolation's noise can make it far too light.", "These masses can depend strongly on the U, and with the same U two codes differed by a quarter in one of our tests. Real carriers in such a crystal may hop as small polarons, which are left out.", "Coordinates of k are in the reciprocal axes of the conventional cell.", "The remaining notes are on the crystal's structure and ground state.", "Nearly all the compounds of Ra from which the hull is built are copies of like elements' compounds, so a missing competing phase is likelier than usual.", "In our tests on oxides, the gap in r²SCAN with a U missed measured ones by 0.5 eV on average, and was about as often too wide as too narrow.", "r²SCAN+U can choose the wrong magnetic order, or give one to a crystal that really has none."], "caution": "Some of these results are doubtful; see the notes after them.", "values": {"electron_mass_mₑ": 38, "electron_masses_by_direction_mₑ": {"in the ab plane": "over 50", "along c": 23}, "electron_density_of_states_mass_mₑ": 31, "effective_density_of_conduction_states_at_300_K_per_cm3": 4.4e+21, "conduction_bottom_at": "zone-boundary point k = (0.5, 0.5, 0)", "distance_to_the_next_conduction_band_of_its_spin_eV": 0.0, "hole_mass_mₑ": 2.5, "hole_masses_by_direction_mₑ": {"in the ab plane": 4.6, "along c": 1.3}, "hole_density_of_states_mass_mₑ": 2.9, "effective_density_of_valence_states_at_300_K_per_cm3": 1.3e+20, "valence_top_at": "Γ", "distance_to_the_next_valence_band_of_its_spin_eV": 0.11}, "structure": {"cell": {"a": 7.462, "c": 12.147}, "sites": [["Ra", "4a", 0, 0, 0.25], ["Ra", "8h", 0.179, 0.679, 0], ["Mn", "4b", 0, 0.5, 0.25], ["O", "4c", 0, 0, 0], ["O", "16l", 0.1271, 0.6271, 0.3463]], "relaxed_in": "r²SCAN+U (U = 1.7 eV on Mn)", "starting_structure": "a guess, made by putting other elements into another crystal's structure, with its cell estimated from like compounds, by learned potentials and a fit to DFT's volumes"}, "ground_state": {"method": "r²SCAN+U", "program": "dft", "energy_above_hull_meV_per_atom": 34, "magnetic_order": "antiferromagnetic"}, "notes_on_the_results": {"notes": ["Electrons, whose edge lies at the zone-boundary point k = (0.5, 0.5, 0): 59 mₑ in the ab plane and 22.6 along c, with a harmonic mean of 38.4. Their density-of-states mass, with all bands and valleys, is 31.5 mₑ. At the edge's own wavevector, the next band of its spin lies 0.06 eV higher. Among the states within 0.1 eV of the edge, that vertical distance falls to zero.", "HSE06 puts the conduction bottom near k = (0.5, 0, 0), so the electrons' masses may differ from these.", "The gap of these bands, 1.30 eV, is well under HSE06's, 2.69, but HSE06 can overstate the gaps of such compounds, so either may be the nearer."]}, "run_times": {"this_property": ["r²SCAN+U single point with band energies, 6 runs (18 atoms, 5×5×5 k-mesh, spin-polarised): from 56 s (bands at 1 k-point) to 6.2 min (bands at 320 k-points) on 16 vCPUs (Intel Xeon), summing to 21 min.", "BoltzTraP2, band interpolation and Boltzmann transport (18 atoms, 10 bands, 408 irreducible k-points): 5 s on 4 vCPUs (Intel Xeon).", "Together these used 5.6 vCPU-hours."]}}